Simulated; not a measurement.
{"formula": "Sc6Si2TeSe3", "space_group": "C2/m", "property": "electric field gradients and quadrupole couplings", "method": {"name": "r²SCAN", "program": "dft", "known_error": "In our tests on 74 crystals, 83 quadrupole couplings of various elements lay typically 10% from the measured ones, and within 25% four times in five, though small ones can be far off."}, "notes": ["The gradients are for atoms at rest. Vzz is the tensor's principal value of largest size. A coupling is the size of eQVzz/h, for the isotope's tabulated quadrupole moment Q (Stone, IAEA, INDC(NDS)-0833, 2021). A site's number counts its element's sites in the structure's order.", "Spin–orbit coupling is left out, which can move the gradients at and beside Te. In our tests it moved some heavy elements' by next to nothing, and Bi's in Bi₂Se₃ by over half."], "caution": "Some of these results are doubtful; see the notes after them.", "structure": {"cell": {"a": 17.109, "b": 3.904, "c": 7.916, "beta": 103.35}, "sites": [["Sc", "4i", 0.1707, 0, 0.5774], ["Sc", "4i", 0.1744, 0, 0.1096], ["Sc", "4i", 0.4901, 0, 0.7265], ["Si", "4i", 0.3318, 0, 0.662], ["Te", "2a", 0, 0, 0], ["Se", "2c", 0, 0, 0.5], ["Se", "4i", 0.3373, 0, 0.1633]], "relaxed_in": "r²SCAN", "starting_structure": "a calculated one from the Alexandria database"}, "values": {"sites": {"Sc1": {"Vzz_1e21_V_per_m2": 0.54, "asymmetry": 0.76, "Vzz_axis": "at 58° to its shortest bond (to Si)", "isotope": "45Sc", "quadrupole_coupling_size_MHz": 2.85, "highest_NQR_line_MHz": 0.573}, "Sc2": {"Vzz_1e21_V_per_m2": 1.16, "asymmetry": 0.49, "Vzz_axis": "along its bonds to Se and Te", "isotope": "45Sc", "quadrupole_coupling_size_MHz": 6.17, "highest_NQR_line_MHz": 1.29}, "Sc3": {"Vzz_1e21_V_per_m2": -1.25, "asymmetry": 0.12, "Vzz_axis": "along its bonds to Se and Si", "isotope": "45Sc", "quadrupole_coupling_size_MHz": 6.66, "highest_NQR_line_MHz": 1.43}, "Si": {"Vzz_1e21_V_per_m2": -0.55, "asymmetry": 0.23}, "Te": {"Vzz_1e21_V_per_m2": 3.11, "asymmetry": 0.4}, "Se1": {"Vzz_1e21_V_per_m2": -1.69, "asymmetry": 0.96}, "Se2": {"Vzz_1e21_V_per_m2": -1.51, "asymmetry": 0.9}}}, "ground_state": {"method": "r²SCAN", "program": "dft", "energy_above_hull_meV_per_atom": 33, "magnetic_order": "none"}, "notes_on_the_results": {"notes": ["At Si, Te, Se1 and Se2, a coarser mesh of k-points may change the gradient by up to a quarter, or by 0.04 × 10²¹ V/m² where it is small.", "Where the asymmetry is near 1, Vzz's sign and axis say little."]}, "run_times": {"this_property": ["r²SCAN single point with electric field gradients, 2 runs (12 atoms): 13 s (405 k-points) and 22 s (756 k-points) on 16 vCPUs (AMD EPYC)."]}}